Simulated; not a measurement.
{"formula": "LiAlSiO4", "space_group": "R3", "property": "effective masses", "method": {"name": "r²SCAN without spin–orbit coupling or phonons, as the bare bands' conductivity masses, averaged over each edge's carriers at 300 K", "program": "The DFT code and BoltzTraP2 26.3.1", "known_error": "We have no test on bands as narrow as its holes', whose masses depend strongly on the functional, and whose real carriers often hop as small polarons, while in our tests the electrons' masses of 12 semiconductors were 8% off HSE06's."}, "notes": ["A carrier's mass is the harmonic mean over directions.", "The distance to the next band is the least at one k-point, among the states within 0.1 eV of the edge.", "Coordinates of k are in the reciprocal axes of the conventional cell.", "The remaining notes are on the crystal's structure and ground state.", "The gap in r²SCAN is typically 20 to 30% too narrow, by our tests."], "structure": {"cell": {"a": 13.473, "c": 8.986}, "sites": [["Li", "9b", 0.0168, 0.2061, 0], ["Li", "9b", 0.1438, 0.6869, 0.164], ["Al", "9b", 0.0177, 0.2147, 0.3317], ["Al", "9b", 0.1362, 0.6783, 0.4983], ["Si", "9b", 0.0111, 0.2091, 0.6662], ["Si", "9b", 0.1365, 0.6829, 0.8327], ["O", "9b", 0.0107, 0.3417, 0.3321], ["O", "9b", 0.0116, 0.6745, 0.8329], ["O", "9b", 0.0673, 0.2009, 0.5085], ["O", "9b", 0.0865, 0.2098, 0.807], ["O", "9b", 0.1036, 0.216, 0.1848], ["O", "9b", 0.1996, 0.7335, 0.6727], ["O", "9b", 0.2138, 0.7623, 0.9708], ["O", "9b", 0.2156, 0.1173, 0.683]], "relaxed_in": "r²SCAN", "starting_structure": "a measured one from the Crystallography Open Database"}, "values": {"electron_mass_mₑ": 0.51, "electron_masses_by_direction_mₑ": {"in the ab plane": 0.5, "along c": 0.51}, "electron_density_of_states_mass_mₑ": 0.5, "effective_density_of_conduction_states_at_300_K_per_cm3": 8.8e+18, "conduction_bottom_at": "Γ", "distance_to_the_next_conduction_band_eV": 2.4, "hole_mass_mₑ": 5.9, "hole_masses_by_direction_mₑ": {"in the ab plane": 6.0, "along c": 5.5}, "hole_density_of_states_mass_mₑ": 6.4, "effective_density_of_valence_states_at_300_K_per_cm3": 4e+20, "valence_top_at": "near k = (0, 0, 0.51)", "distance_to_the_next_valence_band_eV": 0.01}, "ground_state": {"method": "r²SCAN", "program": "dft", "energy_above_hull_meV_per_atom": 0, "magnetic_order": "none"}, "run_times": {"this_property": ["r²SCAN single point with band energies, 5 runs (42 atoms, 3×3×3 k-mesh): from 18 s (bands at 23 k-points) to 2.2 min (bands at 320 k-points) on 16 vCPUs (AMD EPYC), summing to 6.3 min.", "r²SCAN single point with band energies (42 atoms, 3×3×3 k-mesh, bands at 1 k-point): 21 s on 4 vCPUs (AMD EPYC).", "BoltzTraP2, band interpolation and Boltzmann transport (42 atoms, 11 bands, 262 irreducible k-points): 4 s on 4 vCPUs (Intel Xeon).", "Together these used 1.7 vCPU-hours."]}}